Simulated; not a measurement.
{"subject": "Diffusion of one Mn adatom at an A step (with a square microfacet) of Pt(111)", "series": ["Adatoms at an A step (with a square microfacet) of Pt(111), in which the adatom changes", "Mn adatoms at an A step (with a square microfacet) of metals' close-packed faces, in which the substrate's metal changes"], "substrate": "The cell has Pt₈₀ and one adatom, in 11.08 × 11.42 Å at 90°, and is 24.5 Å high. It was cut from the fcc crystal (a = 3.918 Å in PBEsol), with close-packed rows along x, and its lowest 40 atoms are held. The slab is the vicinal (3 2 2) face, whose straight steps have no kinks and lie only four or five rows apart. The clean slab was relaxed in each semilocal method, also from one random shake, which found nothing lower by over 0.02 eV. No other reconstruction was tried, whatever the real face does.", "method": {"PBEsol": "Plane-wave PAW in the DFT code, with a cutoff of 420 eV (the middle of a smooth one), 3 × 3 k-points centred on Γ, Gaussian smearing of 0.15 eV extrapolated to zero, and a dipole correction. Spin is collinear, with a free moment. Each site and saddle is converged to 0.03 eV/Å on DFT's own forces, and each saddle's DFT curvature along its path is negative or nearly zero, unless a doubt says otherwise. Forces had an SCF tolerance of 1e-6 eV an atom, which is looser than the default. Each energy had the default, and the program's search for lower electronic states. In a magnetic slab that search keeps the order of the slab's moments.", "r²SCAN+rVV10": "Converged in the same way at its own lattice constant (+0.2%), with a cutoff of 570 eV. Its points began at PBEsol's, and it had no search of its own for other sites or paths.", "RPBE": "Converged in the same way at its own lattice constant (+1.9%), with a cutoff of 420 eV. Its points began at PBEsol's, and it had no search of its own for other sites or paths.", "search": "The learned potential PET-OMat-S v1.0.0, corrected to this case's 45 PBEsol points, proposed the structures. From 19 unlike places it found 6 sites and traced 3 paths between sites, and 3 exchanges with one surface atom, of which DFT followed the lowest if it came within about 0.6 eV of the hops. Every energy here is DFT's, but which sites a saddle joins, and the stability of each point in other directions, rest on that corrected potential.", "left_out": "The energies have no zero-point or thermal part, and no spin–orbit coupling. The cell is neutral, and the surface has no defects but those named."}, "known_errors": ["Against 5 measured barriers along steps, r²SCAN+rVV10's median error is 35% (0.27 eV), and against 10 measured Ehrlich–Schwoebel barriers it is 0.15 eV (120% of their mean size), with 0.68 eV the worst. PBEsol's are 39% and 136%, and RPBE's 30% and 98%. Always guessing the median measured value would err by 18% and 0.05 eV (44%), so both miss our marks. It was noticed afterwards that one measured descent probably counts from a trap at the step's brink. Counted so, r²SCAN+rVV10's median error falls to 0.10 eV (85%), which still misses. Real steps have kinks, at which descent can be easier. On flat faces, mostly of metals, r²SCAN+rVV10's barriers have a median error of 26% against 87 measurements, which misses our mark of 20%.", "Against 26 measured adsorption energies of metal atoms, nearly all on metals, r²SCAN+rVV10's median error is 26% (0.53 eV; always guessing the measured median gives 15%), and it binds too strongly in 21. That misses our mark of 10%.", "A harder search from other starts, begun on another potential, was made for 7 random cases of this sort (1 slower one had not ended, and may do worse). It changed none of 27 barriers by over 0.03 eV, and 1 more had a value in only one of the searches. Rearranged structures are only met by chance, and it met one over 0.1 eV below the usual search's lowest in none of those cases.", "In 4 random cases at steps, one more layer with a finer k-mesh and more vacuum changed barriers by a mean of 0.02 eV (4% of their mean size) and at most 0.05 eV, and adsorption energies by a mean of 0.01 eV (1% or less of their mean size) and at most 0.01 eV. It changed one case's Ehrlich–Schwoebel barriers by more, from +0.09 to -0.06 eV by a hop, and from -0.07 to -0.16 by exchange. Wider terraces weren't tried. "], "meanings": "An adsorption energy is from the clean slab and the free atom, and is negative where the atom binds. The terrace's hop runs along the step, between the first and second rows behind the edge's own. A barrier for descending counts from the lowest site at the brink, or from the terrace's if the brink has none. An Ehrlich–Schwoebel barrier is the descent's saddle less that of the terrace's hop. In an exchange the adatom takes the place of an atom of the edge, and pushes it out to the step's foot. Exchange on the terrace and along the foot isn't covered, though on some (100) faces it is the terrace's easier move.", "doubts": ["Some of these results are doubtful; see the notes after them."], "energies_eV": {"barrier for hopping on the terrace": {"PBEsol": 0.162, "r²SCAN+rVV10": 0.162, "RPBE": 0.148}, "barrier for hopping along the step's foot": {"PBEsol": 0.633, "r²SCAN+rVV10": 0.548, "RPBE": 0.538}, "barrier for descending by a hop": {"PBEsol": 0.404, "r²SCAN+rVV10": 0.371, "RPBE": 0.338}, "Ehrlich–Schwoebel barrier, by a hop": {"PBEsol": 0.234, "r²SCAN+rVV10": 0.266, "RPBE": 0.193}, "barrier for descending by exchange": {"PBEsol": 0.457, "r²SCAN+rVV10": 0.483, "RPBE": 0.378}, "Ehrlich–Schwoebel barrier, by exchange": {"PBEsol": 0.287, "r²SCAN+rVV10": 0.378, "RPBE": 0.233}, "energy at the step's foot, from the terrace": {"PBEsol": -1.02, "r²SCAN+rVV10": -0.98, "RPBE": -0.835}, "adsorption energy at the step's foot": {"PBEsol": -5.315, "r²SCAN+rVV10": -5.145, "RPBE": -4.276}}, "agreement_between_methods": ["The barrier for hopping along the step's foot spans 0.095 eV among these 3 methods, or 17% of their mean size.", "The adsorption energy at the step's foot spans 1.039 eV among these 3 methods, or 21% of their mean size.", "Of descent by a hop and descent by exchange, descent by a hop is lower in PBEsol, r²SCAN+rVV10 and RPBE.", "They agree on the sign of each energy that more than one of them gives."], "rates_per_second": {"about": "At 25, 100, 250 and 400 °C, for crossing one copy of that saddle from the site that its barrier counts from, by transition-state theory with no tunnelling or recrossing. Every method takes PBEsol's prefactors, which treat the adatom alone, on a held slab, as a quantum harmonic oscillator. The prefactors haven't been checked against measurements, and an error of 0.1 eV in a barrier changes a rate 49-fold at 25 °C and 5.6-fold at 400 °C.", "hopping on the terrace": {"prefactor": "2.5e12, 2.5e12, 2.5e12, 2.5e12 (from vibrations of 3.2, 3.6 and 6.8 THz at the site, and 4.7 and 6.9 THz across the saddle)", "note": "The barrier is under 3 kT from 400 °C in PBEsol, r²SCAN+rVV10 and RPBE. The motion is then no longer by separate hops, and the rate is only a scale.", "PBEsol": "4.5e9, 1.6e10, 6.8e10, 1.5e11", "r²SCAN+rVV10": "4.5e9, 1.6e10, 6.8e10, 1.5e11", "RPBE": "7.8e9, 2.5e10, 9.3e10, 1.9e11", "fastest_over_slowest": "1.7, 1.5, 1.4, 1.3"}, "hopping along the step's foot": {"prefactor": "5.4e12, 5.3e12, 5.3e12, 5.3e12 (from vibrations of 4.2, 4.3 and 5.8 THz at the site, and 3.0 and 6.7 THz across the saddle)", "PBEsol": "1.1e2, 1.5e4, 4.2e6, 9.6e7", "r²SCAN+rVV10": "2.9e3, 2.1e5, 2.8e7, 4.2e8", "RPBE": "4.3e3, 2.9e5, 3.5e7, 4.9e8", "fastest_over_slowest": "40, 19, 8.2, 5.1"}, "descending by a hop": {"prefactor": "2.5e12, 2.5e12, 2.5e12, 2.5e12 (from vibrations of 3.4, 3.4 and 6.6 THz at the site, and 4.8 and 6.4 THz across the saddle)", "PBEsol": "3.8e5, 8.9e6, 3.2e8, 2.4e9", "r²SCAN+rVV10": "1.4e6, 2.5e7, 6.7e8, 4.2e9", "RPBE": "4.9e6, 6.9e7, 1.4e9, 7.5e9", "fastest_over_slowest": "13, 7.8, 4.3, 3.1"}, "descending by exchange": {"prefactor": "2.5e12, 2.5e12, 2.5e12, 2.5e12 (assumed to be that for hopping on the terrace, so these rates may be tenfold off or more)", "PBEsol": "4.7e4, 1.7e6, 9.8e7, 9.4e8", "r²SCAN+rVV10": "1.7e4, 7.4e5, 5.5e7, 6.0e8", "RPBE": "1.0e6, 1.9e7, 5.6e8, 3.7e9", "fastest_over_slowest": "60, 26, 10, 6.1"}}, "sites_and_saddles_in_PBEsol": {"terrace site": {"nearest_neighbours_A": "2 Pt at 2.47, 1 Pt at 2.49", "distance_beyond_the_edge's_row_A": -3.89, "height_over_the_edge's_row_A": 2.06, "most_displaced_atom_of_the_slab": "Pt, by 0.10 Å", "adatom's_Bader_charge_e": 0.84, "adatom's_Hirshfeld_moment_muB": 4.33, "cell's_moment_muB": 4.36, "change_in_the_work_function_eV": -0.73, "atoms_around_the_adatom_A": "Mn 0.00 0.00 0.00; Pt 1.44 0.35 -1.98; Pt -1.45 0.35 -1.97; Pt 0.00 -1.99 -1.49; Pt 0.00 2.63 -2.44; Pt 2.78 -1.96 -1.56; Pt -2.78 -1.96 -1.56"}, "saddle on the terrace": {"energy_over_the_terrace_site_eV": 0.162, "nearest_neighbours_A": "2 Pt at 2.41", "distance_beyond_the_edge's_row_A": -3.43, "height_over_the_edge's_row_A": 2.05, "most_displaced_atom_of_the_slab": "Pt, by 0.15 Å", "adatom's_Bader_charge_e": 0.84, "adatom's_Hirshfeld_moment_muB": 4.38, "cell's_moment_muB": 4.44, "change_in_the_work_function_eV": -0.74, "adatom's_rough_share_of_the_motion_along_the_path": 0.93, "atoms_around_the_adatom_A": "Mn 0.00 0.00 0.00; Pt 0.73 -1.61 -1.64; Pt -0.76 0.86 -2.12; Pt 2.04 0.78 -2.00; Pt -2.07 -1.47 -1.55; Pt 0.68 3.09 -2.53; Pt -0.72 -3.82 -1.32; Pt 3.47 -1.51 -1.65; Pt -3.50 0.79 -2.10"}, "site at the brink": {"energy_over_the_terrace_site_eV": -0.008, "nearest_neighbours_A": "3 Pt at 2.48", "distance_beyond_the_edge's_row_A": -0.59, "height_over_the_edge's_row_A": 1.94, "most_displaced_atom_of_the_slab": "Pt, by 0.11 Å", "adatom's_Bader_charge_e": 0.78, "adatom's_Hirshfeld_moment_muB": 4.3, "cell's_moment_muB": 4.22, "change_in_the_work_function_eV": -0.75, "atoms_around_the_adatom_A": "Mn 0.00 0.00 0.00; Pt -1.44 -1.03 -1.73; Pt 1.44 -1.03 -1.73; Pt 0.00 1.36 -2.08; Pt -2.77 1.31 -2.10; Pt 2.78 1.31 -2.10; Pt 0.00 -0.92 -4.01"}, "saddle of the descent by a hop": {"energy_over_the_terrace_site_eV": 0.396, "nearest_neighbours_A": "2 Pt at 2.39", "distance_beyond_the_edge's_row_A": 0.99, "height_over_the_edge's_row_A": 1.67, "most_displaced_atom_of_the_slab": "Pt, by 0.15 Å", "adatom's_Bader_charge_e": 0.75, "adatom's_Hirshfeld_moment_muB": 4.42, "cell's_moment_muB": 4.12, "change_in_the_work_function_eV": -0.81, "adatom's_rough_share_of_the_motion_along_the_path": 0.97, "atoms_around_the_adatom_A": "Mn 0.00 0.00 0.00; Pt -1.50 0.58 -1.77; Pt 1.50 0.58 -1.77; Pt 0.00 2.86 -2.14; Pt -1.39 -1.65 -3.36; Pt 1.39 -1.65 -3.36; Pt 0.00 0.67 -4.04"}, "saddle of the descent by exchange": {"energy_over_the_terrace_site_eV": 0.45, "nearest_neighbours_A": "1 Pt at 2.34, 1 Pt at 2.39, 1 Pt at 2.60, 1 Pt at 2.77", "distance_beyond_the_edge's_row_A": -0.54, "height_over_the_edge's_row_A": 1.33, "most_displaced_atom_of_the_slab": "Pt, by 1.18 Å, with its neighbours 1 Mn at 2.34, 1 Pt at 2.52, 1 Pt at 2.54, 1 Pt at 2.69 Å", "adatom's_Bader_charge_e": 0.81, "adatom's_Hirshfeld_moment_muB": 3.94, "cell's_moment_muB": 3.37, "change_in_the_work_function_eV": -0.41, "adatom's_rough_share_of_the_motion_along_the_path": 0.41, "atoms_around_the_adatom_A": "Mn 0.00 0.00 0.00; Pt -1.23 -1.72 -0.99; Pt 0.87 1.56 -1.59; Pt 2.21 -0.78 -1.12; Pt -1.90 1.37 -1.47; Pt 0.77 -0.76 -3.33; Pt -3.58 -0.81 -1.11; Pt -1.94 -0.75 -3.39; Pt 3.59 1.51 -1.54"}, "site at the step's foot": {"energy_over_the_terrace_site_eV": -1.02, "nearest_neighbours_A": "2 Pt at 2.52, 2 Pt at 2.64, 1 Pt at 2.73", "distance_beyond_the_edge's_row_A": 2.33, "height_over_the_edge's_row_A": -0.02, "most_displaced_atom_of_the_slab": "Pt, by 0.14 Å", "adatom's_Bader_charge_e": 0.89, "adatom's_Hirshfeld_moment_muB": 4.17, "cell's_moment_muB": 4.18, "change_in_the_work_function_eV": -0.31, "atoms_around_the_adatom_A": "Mn 0.00 0.00 0.00; Pt -1.46 -0.01 -2.06; Pt 1.46 -0.01 -2.06; Pt 1.39 2.20 -0.41; Pt -1.39 2.20 -0.41; Pt 0.00 -2.27 -1.51; Pt 0.00 2.34 -2.71; Pt -2.78 -2.32 -1.63; Pt 2.78 -2.32 -1.63"}, "saddle along the step's foot": {"energy_over_the_terrace_site_eV": -0.387, "nearest_neighbours_A": "1 Pt at 2.41, 2 Pt at 2.70, 1 Pt at 2.75", "distance_beyond_the_edge's_row_A": 2.95, "height_over_the_edge's_row_A": -0.05, "most_displaced_atom_of_the_slab": "Pt, by 0.24 Å", "adatom's_Bader_charge_e": 0.89, "adatom's_Hirshfeld_moment_muB": 4.39, "cell's_moment_muB": 4.59, "change_in_the_work_function_eV": -0.41, "adatom's_rough_share_of_the_motion_along_the_path": 0.96, "atoms_around_the_adatom_A": "Mn 0.00 0.00 0.00; Pt 0.00 0.64 -2.33; Pt -1.38 -1.68 -1.60; Pt 1.38 -1.68 -1.60; Pt 0.00 2.70 -0.50; Pt -2.80 0.60 -2.07; Pt 2.80 0.60 -2.07; Pt -2.77 2.82 -0.52; Pt 2.77 2.82 -0.52"}}, "clean_surface": {"work_function_eV": {"PBEsol": 5.7, "r²SCAN+rVV10": 5.69, "RPBE": 5.43}, "largest_Hirshfeld_moment_of_an_atom_muB": {"PBEsol": 0.0, "r²SCAN+rVV10": 0.25, "RPBE": 0.0}}, "free_atom": {"moment_muB": {"PBEsol": 5.0, "r²SCAN+rVV10": 5.0, "RPBE": 5.0}}, "notes_on_the_results": {"doubts": ["The clean slab is magnetic in r²SCAN+rVV10 (up to 0.25 μB on an atom), but not in PBEsol and RPBE. That magnetism may be an error of the functional, which its values then carry."]}, "run_times": ["r²SCAN+rVV10 relaxation of a bulk metal in the DFT code (1 atoms): 10 s on 8 vCPUs (AMD EPYC).", "r²SCAN+rVV10 relaxation of a clean slab (80 atoms): 2,640 s on 16 vCPUs (AMD EPYC).", "PBEsol relaxation of a bulk metal in the DFT code (1 atoms): 7 s on 8 vCPUs (AMD EPYC).", "PBEsol relaxation of a clean slab, 2 runs (80 atoms): 131 to 319 s each on 16 vCPUs (AMD EPYC).", "search for sites and paths on the learned potential PET-OMat-S v1.0.0 (81 atoms): 359 s on 8 vCPUs (Intel Xeon).", "PBEsol single points that steer the search in the DFT code, 8 runs (81 atoms): 172 to 400 s each on 16 vCPUs (AMD EPYC, Intel Xeon).", "search for sites and paths on the learned potential PET-OMat-S v1.0.0, corrected to the DFT points so far, 4 runs (81 atoms): 159 to 335 s each on 8 vCPUs (AMD EPYC, Intel Xeon).", "PBEsol points that settle a minimum, and its search for lower states, in the DFT code, 5 runs (81 atoms): 342 to 1,169 s each on 16 vCPUs (AMD EPYC, Intel Xeon).", "PBEsol points that settle a saddle, and its search for lower states, in the DFT code, 4 runs (81 atoms): 418 to 1,784 s each on 16 vCPUs (AMD EPYC, Intel Xeon).", "PBEsol single point of a clean slab, with the search for lower states, in the DFT code (80 atoms): 296 s on 16 vCPUs (AMD EPYC).", "PBEsol states of a free atom in the DFT code (1 atoms): 10 s on 8 vCPUs (AMD EPYC).", "PBEsol single points for the adatom's vibrations in the DFT code, 6 runs (81 atoms): 438 to 852 s each on 16 vCPUs (AMD EPYC, AMD EPYC 9755, Intel Xeon).", "r²SCAN+rVV10 single point of a clean slab, with the search for lower states, in the DFT code (80 atoms): 978 s on 16 vCPUs (AMD EPYC).", "r²SCAN+rVV10 states of a free atom in the DFT code (1 atoms): 38 s on 8 vCPUs (AMD EPYC).", "r²SCAN+rVV10 points that settle a saddle, and its search for lower states, in the DFT code, 4 runs (81 atoms): 1,825 to 6,272 s each on 16 vCPUs (AMD EPYC, Intel Xeon).", "r²SCAN+rVV10 points that settle a minimum, and its search for lower states, in the DFT code, 3 runs (81 atoms): 1,320 to 4,648 s each on 16 vCPUs (AMD EPYC, Intel Xeon).", "RPBE relaxation of a bulk metal in the DFT code (1 atoms): 8 s on 8 vCPUs (AMD EPYC).", "RPBE relaxation of a clean slab, 2 runs (80 atoms): 104 to 449 s each on 16 vCPUs (AMD EPYC).", "RPBE single point of a clean slab, with the search for lower states, in the DFT code (80 atoms): 444 s on 16 vCPUs (AMD EPYC).", "RPBE states of a free atom in the DFT code (1 atoms): 13 s on 8 vCPUs (AMD EPYC).", "RPBE points that settle a saddle, and its search for lower states, in the DFT code, 4 runs (81 atoms): 542 to 1,671 s each on 16 vCPUs (Intel Xeon).", "RPBE points that settle a minimum, and its search for lower states, in the DFT code, 3 runs (81 atoms): 370 to 420 s each on 16 vCPUs (AMD EPYC, Intel Xeon)."]}